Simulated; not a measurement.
{"title": "Selective deposition: binding and first reactions of SiH₃Cl [chlorosilane] on methylated amorphous SiO₂ (a model of SiOCH), with 2.8 Si–CH₃ and 1.4 OH per nm²", "notation": "A star marks what is bound to the surface.", "series": [{"series": "Selective deposition: SiH₃Cl [chlorosilane] on each surface", "what_changes": "the surface"}, {"series": "Selective deposition: each precursor on methylated amorphous SiO₂ (a model of SiOCH), with 2.8 Si–CH₃ and 1.4 OH per nm²", "what_changes": "the precursor"}], "method": {"slab": "The slab was cut from a glass that the learned potential PET-MAD-S 1.6 quenched from the melt, and that r²SCAN+rVV10 relaxed to zero stress. Its lower part is held, and the cut bonds there are capped with H or OH. That potential chose which silanols to condense, and CH₃ then took the place of four of the six OH that were left. One OH lies in the open, and the other is sheltered, on a Si that also bears a CH₃. r²SCAN+rVV10 relaxed that, and found none of a learned potential's annealed forms lower. For this record DFT relaxed all but the 34 held atoms of the slab's 109 (Si₂₉C₄H₂₀O₅₆), in a periodic cell of 12.05 by 12.04 Å at 91° (1.45 nm²) that is 30 Å high.", "dft": "Plane-wave PAW DFT, with a cutoff of 540 eV (around which the plane waves fade out), the Γ point alone, Gaussian smearing of 0.01 eV and a dipole correction. Each gas is one molecule in a box, at the same cutoff. Structures were converged on r²SCAN+rVV10's own forces, to 0.03 eV/Å unless a doubt says otherwise, by our optimiser, in which a learned potential only chooses the next point. Each energy is then a single point with a search for lower electronic states, magnetic ones included. The values in HSE06-D3(BJ), optB88-vdW, rev-vdW-DF2 and ωB97M-V are such single points on r²SCAN+rVV10's structures, and not those methods' own minima or saddles.", "search_for_poses": "Poses of the whole molecule were proposed by the learned potential PET-MAD-S 1.6.0 and another learned potential, from 208 starts and by brief heating. DFT relaxed 7 of the lowest. The bound state is the lowest that stayed whole, of those and of the reactions' own starts, and a lower one may exist.", "search_for_reactions": "The sorts of reaction were chosen by rule, from the molecule's groups and the face's sites. Each was searched with the potential PET-MAD (PET-MAD-S 1.6, learned from r²SCAN without spin), with D3(BJ) added, from many docked starts at a few sites of each kind and from the lowest poses, by climbing from half-made bonds and by driving them. A second search with a learned potential proposed further paths. DFT followed the likeliest paths of the likeliest sorts, going by their tops and by how firmly their products are held. A product is its own path's, and a lower one may lie at another site. A saddle has a negative curvature in DFT, and was followed down on both sides. No barrier was searched for between the gas, the bound state and a path's own start. A lower path, or another reaction altogether, may exist.", "warnings": "The optimiser's points go through the program's interface for dynamics, which can warn of a trajectory's energy whenever the search jumps to an unrelated structure. A real change of electronic state at a given structure shows against its single point, and is then listed as a doubt.", "states": "All of these are r²SCAN+rVV10's, unless a key names another method. An atom's number is its place in the cell, and a bonded neighbour is any atom within about 1.3 times the sum of the covalent radii, which at a saddle can be a mere contact. Energies count from the surface before the step, with any arriving gas far away. An imaginary wavenumber is from DFT's curvature along a direction that the optimiser's model gave, so its size is a lower limit. A slab's gap and edges are those of the whole thin slab at its k-points, surface states and underside included, so they aren't the material's own. Where a molecule has no bound empty level, its LUMO is a state of its box. The dipole is the whole cell's, and is positive where its positive end is on top. Lists of vibrations hold the other atoms still, and so can give a smaller imaginary one. Positions are those of the molecule and the atoms that hold it, with the vacuum along +z."}, "known_errors": ["This method's transition states missed our check against measurements: r²SCAN+rVV10 put 18 of 19, mostly of small molecules on silicon and metals, lower against the gas than experiments do, and was off by 0.38 eV on average (76% of their mean size, or 3.7 decades in a rate at 250 °C), and rev-vdW-DF2 by 0.30 eV (59%). A second check judged r²SCAN+rVV10's mean errors by pass marks that we fixed beforehand. Its measurements are mostly of small molecules, and its desorptions mostly of weakly bound ones, near 200 K. The 55 free-energy barriers to desorption from metals were 22% off, mostly too high, which passes, but is no better than guessing one value for all (rev-vdW-DF2 was 30% off, mostly too low, and misses). Without Au and Ag r²SCAN+rVV10's error is 32%, which would miss. The 31 on bare oxides and graphite were 18% off, which passes (rev-vdW-DF2 was 29% off, and misses). The 20 prefactors of desorption were 1.5 decades off, mostly too high, which only just passes, but is no better than guessing one value for all. The 16 free-energy barriers to a first reaction on metals were 26% off, mostly too low, which misses (rev-vdW-DF2 was 26% off, mostly too low, and misses). The 14 free-energy barriers to a layer's decomposition on metals were 51% off, mostly too high, which misses, and is no better than guessing one value for all (rev-vdW-DF2 was 50% off, and misses). The worst was four times too high, in a perfect layer that left its fragments no free site, and 3 more layers gave no value. The 10 chances that a precursor reacts at a collision were 4.2 decades off, too high in 8, which misses, and is no better than guessing one value for all (rev-vdW-DF2 was 4.0 decades off, too high in 8, and misses). About half of those references are our estimates from the dose that saturates a face, whereas the calculation is for its best site. The 12 chances that H₂ or CH₄ reacts at a collision with a metal were 1.6 decades off, too high in 12, which passes (rev-vdW-DF2 was 1.0 decades off, too high in 10, and passes). The 43 full layers' densities were 27% off, which misses. On metals the outcome was right for 42 of 43 molecules that react on heating, and 18 of 27 that leave whole, which misses. Another 5 of its slowest cases hadn't ended. No rate was checked for a precursor of Mo, Ru or Hf, on a native oxide, or for any precursor on a layer.", "In r²SCAN+rVV10, 39 bound states moved by 0.02 eV on average (1% of the binding), and by 0.2 eV at most. The tops of 34 fastest reactions moved by 0.11 eV (11% of the barrier): four were lower by 0.1 to 0.5 eV, and three were higher, the worst by 0.8 and 1.2 eV. Once a slower reaction's top fell by 0.5 eV, which made it the fastest. Both searches share their potentials and their rules for sites, so they can miss the same path.", "Outside the rates, energies are electronic ones, extrapolated to no smearing, with no zero-point, thermal or entropy terms and no spin–orbit coupling. They hold for this slab and coverage, and the slab's size wasn't varied for this case.", "The face is one ideal slab, without steps, defects or impurities other than any that its description names, and it carries one such molecule in each cell.", "These are calculated steps on ideal slabs, and no forecast of whether or where a film grows, even where the methods agree. A rule that we built on such steps called 22 of 50 published cases of selective deposition rightly (44%), where always saying “no selectivity” gets 25.", "The SiOCH slab may not be in its lowest form. "], "doubts": ["This is one patch of 1.5 nm² of one glass, whose sites differ from each other and from other patches'. It has strained small rings, and hollows about 5 Å deep. Its methyls are all on top, where a real low-k film also has them inside, and often pores."], "binding": {"value": {"quantity": "adsorption energy, which is negative where it binds. With its sign turned it's the barrier to desorption, if none lies in the way of adsorption", "eV": {"r²SCAN+rVV10": -0.42, "HSE06-D3(BJ)": -0.55, "optB88-vdW": -0.58, "rev-vdW-DF2": -0.42, "ωB97M-V": -0.47}, "agreement": "The slab's 5 methods with dispersion agree on the sign, and span 0.16 eV, or 38% of r²SCAN+rVV10's value."}, "relaxed_poses_above_the_lowest_in_r²SCAN+rVV10_eV": "0.00, 0.00, 0.00, 0.01, 0.02, 0.02, 0.04. These are the relaxations' own energies, before any search for a lower magnetic state.", "held_by": "1 hydrogen bond between its Cl and the face's H", "shortest_distances_Å": {"its Cl to the face's H": 2.37}, "states": {"the surface alone": {"bonded_neighbours_Å": {"Si67": "O76 1.60, O59 1.62, O73 1.63, O61 1.63", "H107": "O106 0.96"}, "bader_charges_e": {"Si67": 3.36, "H107": 0.61}, "gap_eV": {"r²SCAN+rVV10": 6.29, "HSE06-D3(BJ)": 7.33}, "band_edges_from_the_vacuum_eV": {"r²SCAN+rVV10": {"highest_filled": -7.73, "lowest_empty": -1.43}, "HSE06-D3(BJ)": {"highest_filled": -8.57, "lowest_empty": -1.24}}, "dipole_e_Å": -0.13}, "the free molecule": {"bonded_neighbours_Å": {"Cl114": "Si110 2.05"}, "bader_charges_e": {"Cl114": -0.79}, "homo_lumo_gap_eV": {"r²SCAN+rVV10": 7.31, "HSE06-D3(BJ)": 7.87}}, "the bound molecule": {"bonded_neighbours_Å": {"Si67": "O76 1.60, O59 1.63, O73 1.63, O61 1.63", "H107": "O106 0.96", "Cl114": "Si110 2.07"}, "bader_charges_e": {"Si67": 3.36, "H107": 0.62, "Cl114": -0.78, "sum over the atoms from the gas": 0.03}, "gap_eV": {"r²SCAN+rVV10": 6.32, "HSE06-D3(BJ)": 7.37}, "dipole_e_Å": -0.21}}, "vibrations": {"method": "r²SCAN+rVV10, harmonic, with imaginary wavenumbers written as negative", "moving_atoms": "H3ClSi", "zero_point_energy_less_the_reactants_eV": 0.03, "wavenumbers_per_cm": [2283, 2269, 2238, 953, 944, 928, 665, 648, 523, 207, 84, 77, 54, 51, 36]}, "positions_Å": "O59 16.20 -2.79 12.86; O61 14.97 -0.42 13.26; Si67 15.59 -1.76 13.96; O73 14.49 -2.54 14.88; O76 16.77 -1.33 14.95; O106 11.09 0.90 15.92; H107 12.00 0.60 16.03; Si110 14.72 2.36 15.61; H111 15.10 3.32 16.67; H112 15.83 2.16 14.65; H113 13.48 2.78 14.94; Cl114 14.32 0.55 16.54"}, "reactions": [{"sort": "exchange of its Cl with the face's O–H", "equation": "O–H* + SiH₃Cl → O–SiH₃* + HCl", "reacting_bonds": {"where_the_path's_search_began": "at an OH bonded to one Si, with that group's own hydrogen", "bonds_to_form": ["H107–Cl114", "Si110–O106"], "bonds_to_break": ["O106–H107", "Si110–Cl114"]}, "outcome": "One saddle was found on the path.", "values": [{"quantity": "barrier, from the bound molecule to the highest saddle", "eV": {"r²SCAN+rVV10": 1.01, "HSE06-D3(BJ)": 1.08, "optB88-vdW": 1.12, "rev-vdW-DF2": 1.06, "ωB97M-V": 1.05}, "agreement": "The slab's 5 methods with dispersion span 0.11 eV, or 11% of r²SCAN+rVV10's value."}, {"quantity": "energy of the highest saddle, from the reactants apart", "eV": {"r²SCAN+rVV10": 0.58, "HSE06-D3(BJ)": 0.53, "optB88-vdW": 0.54, "rev-vdW-DF2": 0.64, "ωB97M-V": 0.58}, "agreement": "The slab's 5 methods with dispersion agree on the sign, and span 0.11 eV, or 19% of r²SCAN+rVV10's value."}, {"quantity": "reaction energy with all the products on the surface, from the reactants apart", "eV": {"r²SCAN+rVV10": -0.43, "HSE06-D3(BJ)": -0.47, "optB88-vdW": -0.53, "rev-vdW-DF2": -0.39, "ωB97M-V": -0.46}, "agreement": "The slab's 5 methods with dispersion agree on the sign, and span 0.14 eV, or 33% of r²SCAN+rVV10's value."}, {"quantity": "reaction energy with the by-product in the gas, from the reactants apart", "eV": {"r²SCAN+rVV10": -0.17, "HSE06-D3(BJ)": -0.22, "optB88-vdW": -0.25, "rev-vdW-DF2": -0.16, "ωB97M-V": -0.22}, "agreement": "The slab's 5 methods with dispersion agree on the sign, and span 0.09 eV, or 53% of r²SCAN+rVV10's value."}, {"quantity": "desorption energy of the by-product, which includes the surface's relaxation afterwards, with no barrier searched for", "eV": {"r²SCAN+rVV10": 0.25, "HSE06-D3(BJ)": 0.25, "optB88-vdW": 0.28, "rev-vdW-DF2": 0.23, "ωB97M-V": 0.23}, "agreement": "The slab's 5 methods with dispersion agree on the sign, and span 0.05 eV, or 20% of r²SCAN+rVV10's value."}], "states": [{"state": "the path's start", "is": "a minimum", "energy_eV": -0.39, "lengths_Å": {"H107–Cl114": 2.65, "Si110–O106": 3.22, "O106–H107": 0.96, "Si110–Cl114": 2.07}, "bonded_neighbours_Å": {"O106": "H107 0.96, Si71 1.62", "H107": "O106 0.96", "Si110": "H111 1.47, H112 1.48, H113 1.48, Cl114 2.07", "Cl114": "Si110 2.07"}, "bader_charges_e": {"O106": -1.45, "H107": 0.61, "Si110": 2.84, "Cl114": -0.79, "sum over the atoms from the gas": 0.01}, "gap_eV": {"r²SCAN+rVV10": 6.32, "HSE06-D3(BJ)": 7.18}, "dipole_e_Å": -0.22}, {"state": "the saddle", "is": "a saddle", "energy_eV": 0.58, "lengths_Å": {"H107–Cl114": 2.16, "Si110–O106": 1.94, "O106–H107": 0.98, "Si110–Cl114": 2.28}, "angles_deg": {"O106–H107–Cl114": 111, "Si110–Cl114–H107": 65, "H107–O106–Si110": 105, "Cl114–Si110–O106": 78}, "imaginary_wavenumber_per_cm": 161, "bonded_neighbours_Å": {"O106": "H107 0.98, Si71 1.68, Si110 1.94", "H107": "O106 0.98", "Si110": "H112 1.48, H113 1.48, H111 1.51, O106 1.94, Cl114 2.28", "Cl114": "Si110 2.28"}, "bader_charges_e": {"O106": -1.52, "H107": 0.65, "Si110": 2.88, "Cl114": -0.78}, "gap_eV": {"r²SCAN+rVV10": 5.04, "HSE06-D3(BJ)": 5.79}, "dipole_e_Å": -0.6}, {"state": "the path's end", "is": "a minimum", "energy_eV": -0.43, "lengths_Å": {"H107–Cl114": 1.3, "Si110–O106": 1.66, "O106–H107": 1.94, "Si110–Cl114": 3.73}, "bonded_neighbours_Å": {"O106": "Si71 1.62, Si110 1.66", "H107": "Cl114 1.30", "Si110": "H113 1.48, H111 1.48, H112 1.48, O106 1.66", "Cl114": "H107 1.30"}, "bader_charges_e": {"O106": -1.68, "H107": 0.35, "Si110": 2.94, "Cl114": -0.37}, "gap_eV": {"r²SCAN+rVV10": 6.31, "HSE06-D3(BJ)": 7.29}, "dipole_e_Å": -0.37}, {"state": "the surface after the step", "is": "a minimum", "lengths_Å": {"Si110–O106": 1.64}, "bonded_neighbours_Å": {"O106": "Si71 1.61, Si110 1.64", "Si110": "H113 1.48, H112 1.48, H111 1.48, O106 1.64"}, "bader_charges_e": {"O106": -1.69, "Si110": 2.96}, "gap_eV": {"r²SCAN+rVV10": 6.34, "HSE06-D3(BJ)": 7.38}, "band_edges_from_the_vacuum_eV": {"r²SCAN+rVV10": {"highest_filled": -7.7, "lowest_empty": -1.37}, "HSE06-D3(BJ)": {"highest_filled": -8.54, "lowest_empty": -1.16}}, "dipole_e_Å": -0.11}, {"state": "the leaving gas", "is": "a molecule of HCl", "lengths_Å": {"H107–Cl114": 1.28}, "bonded_neighbours_Å": {"H107": "Cl114 1.28", "Cl114": "H107 1.28"}, "bader_charges_e": {"H107": 0.29, "Cl114": -0.29}, "homo_lumo_gap_eV": {"r²SCAN+rVV10": 7.77, "HSE06-D3(BJ)": 8.29}}], "vibrations_at_its_top": {"method": "r²SCAN+rVV10, harmonic, with imaginary wavenumbers written as negative", "moving_atoms": "H4ClOSi", "zero_point_energy_less_the_reactants_eV": 0.05, "wavenumbers_per_cm": [3485, 2233, 2200, 2094, 1168, 1062, 1044, 874, 796, 699, 676, 600, 455, 272, 222, 165, 134, 63, 48, 37, -161]}, "positions_Å": {"the saddle": "Si71 10.25 0.69 14.44; O106 11.09 0.88 15.88; H107 10.68 1.37 16.62; Si110 13.00 1.01 16.19; H111 13.01 0.14 14.96; H112 13.53 2.28 15.65; H113 13.92 0.20 17.03; Cl114 12.16 1.98 18.07", "the surface after the step": "Si71 10.30 0.71 14.50; O106 11.14 0.90 15.86; Si110 12.64 0.75 16.49; H111 13.50 -0.01 15.55; H112 13.22 2.10 16.70; H113 12.55 0.03 17.78"}}, {"sort": "exchange of its H with the face's O–H", "equation": "O–H* + SiH₃Cl → O–SiH₂Cl* + H₂", "reacting_bonds": {"where_the_path's_search_began": "at an OH bonded to one Si, with that group's own hydrogen", "bonds_to_form": ["H107–H112", "Si110–O106"], "bonds_to_break": ["O106–H107", "Si110–H112"]}, "outcome": "One saddle was found on the path.", "values": [{"quantity": "barrier, from the bound molecule to the highest saddle", "eV": {"r²SCAN+rVV10": 1.49, "HSE06-D3(BJ)": 1.59, "optB88-vdW": 1.62, "rev-vdW-DF2": 1.52, "ωB97M-V": 1.65}, "agreement": "The slab's 5 methods with dispersion span 0.16 eV, or 11% of r²SCAN+rVV10's value."}, {"quantity": "energy of the highest saddle, from the reactants apart", "eV": {"r²SCAN+rVV10": 1.07, "HSE06-D3(BJ)": 1.04, "optB88-vdW": 1.04, "rev-vdW-DF2": 1.1, "ωB97M-V": 1.18}, "agreement": "The slab's 5 methods with dispersion agree on the sign, and span 0.14 eV, or 13% of r²SCAN+rVV10's value."}, {"quantity": "reaction energy with all the products on the surface, from the reactants apart", "eV": {"r²SCAN+rVV10": -1.28, "HSE06-D3(BJ)": -1.28, "optB88-vdW": -1.39, "rev-vdW-DF2": -1.23, "ωB97M-V": -1.28}, "agreement": "The slab's 5 methods with dispersion agree on the sign, and span 0.16 eV, or 12% of r²SCAN+rVV10's value."}, {"quantity": "reaction energy with the by-product in the gas, from the reactants apart", "eV": {"r²SCAN+rVV10": -1.2, "HSE06-D3(BJ)": -1.17, "optB88-vdW": -1.27, "rev-vdW-DF2": -1.14, "ωB97M-V": -1.19}, "agreement": "The slab's 5 methods with dispersion agree on the sign, and span 0.13 eV, or 11% of r²SCAN+rVV10's value."}, {"quantity": "desorption energy of the by-product, which includes the surface's relaxation afterwards, with no barrier searched for", "eV": {"r²SCAN+rVV10": 0.08, "HSE06-D3(BJ)": 0.11, "optB88-vdW": 0.12, "rev-vdW-DF2": 0.09, "ωB97M-V": 0.09}, "agreement": "The slab's 5 methods with dispersion agree on the sign, and span 0.04 eV, about a value near zero."}], "states": [{"state": "the saddle", "is": "a saddle", "energy_eV": 1.07, "lengths_Å": {"H107–H112": 1.24, "Si110–O106": 1.82, "O106–H107": 1.09, "Si110–H112": 1.68}, "angles_deg": {"O106–H107–H112": 128, "Si110–H112–H107": 80, "H107–O106–Si110": 78, "H112–Si110–O106": 73}, "imaginary_wavenumber_per_cm": 1011, "bonded_neighbours_Å": {"O106": "H107 1.09, Si71 1.67, Si110 1.82", "H107": "O106 1.09", "Si110": "H113 1.47, H111 1.47, H112 1.68, O106 1.82, Cl114 2.16", "H112": "Si110 1.68"}, "bader_charges_e": {"O106": -1.56, "H107": 0.56, "Si110": 2.92, "H112": -0.63}, "gap_eV": {"r²SCAN+rVV10": 5.13, "HSE06-D3(BJ)": 5.9}, "dipole_e_Å": -0.48}, {"state": "the path's end", "is": "a minimum", "energy_eV": -1.28, "lengths_Å": {"H107–H112": 0.74, "Si110–O106": 1.63, "O106–H107": 2.93, "Si110–H112": 3.52}, "bonded_neighbours_Å": {"O106": "Si71 1.62, Si110 1.63", "H107": "H112 0.74", "Si110": "H113 1.47, H111 1.47, O106 1.63, Cl114 2.05", "H112": "H107 0.74"}, "bader_charges_e": {"O106": -1.68, "H107": -0.01, "Si110": 3.01, "H112": 0.01}, "gap_eV": {"r²SCAN+rVV10": 6.35, "HSE06-D3(BJ)": 7.24}, "dipole_e_Å": -0.19}, {"state": "the surface after the step", "is": "a minimum", "lengths_Å": {"Si110–O106": 1.63}, "bonded_neighbours_Å": {"O106": "Si71 1.62, Si110 1.63", "Si110": "H113 1.47, H111 1.48, O106 1.63, Cl114 2.05"}, "bader_charges_e": {"O106": -1.68, "Si110": 3.01}, "gap_eV": {"r²SCAN+rVV10": 6.32, "HSE06-D3(BJ)": 7.23}, "band_edges_from_the_vacuum_eV": {"r²SCAN+rVV10": {"highest_filled": -7.78, "lowest_empty": -1.46}, "HSE06-D3(BJ)": {"highest_filled": -8.48, "lowest_empty": -1.25}}, "dipole_e_Å": -0.18}]}], "rates": {"about": "Rates are by transition-state theory, from each named method's energies on r²SCAN+rVV10's structures, with a value for each temperature. The spread is the range of the methods' logarithms. rev-vdW-DF2 and optB88-vdW are close kin, so their agreement shows little. Gases are ideal, with their translation, rigid rotation, symmetry number and spin. Calculated vibrations are r²SCAN+rVV10's harmonic ones, of the whole molecule and of the surface's light atoms that it engages. A small imaginary one counts as real, and any under 50 cm⁻¹ is raised to that. Estimated vibrations come from a rule of ours, which turns a gas's rigid motions into soft vibrations and is fitted to calculated ones, so their prefactors are only typical ones. On 919 calculated states, most of them outside that fit, it misses the free energy's thermal part by 12% on average (about 13-fold in a rate at 280 °C), and by far more with bulky ligands, so it's shifted to match a like calculated state where there is one. Every site is taken to cover 0.2 nm², to match the calculated one, to ignore its neighbours and to trap each molecule that strikes it while it's empty. Desorption follows from that by detailed balance. “At once” marks a constant over kT/h, about 10¹³ s⁻¹, where this theory fails and no spread is given. A reaction's rate is how fast an unreacted site is converted for good, if that were its only reaction. A product can fall back until its by-product leaves, or until a further step uses it up, which is assumed to take a second. Only the time that a site spends unreacted is counted, so a rate can exceed that step's. The rate includes the wait for a molecule, so it can't exceed the collisions, and methods that all reach that limit may still differ on the barrier. Tunnelling, other conformers and a weakly bound molecule's free gliding are left out, so the spread isn't the whole error. These are single steps on an ideal face, and not rates of growth.", "celsius": [150, 250, 350, 450], "gas_pressure_Pa": 10, "log10_collisions_with_a_site_per_second": [4.5, 4.5, 4.4, 4.4], "the_whole_molecule": {"vibrations": "calculated", "entropy_of_adsorption_J_per_mol_K_at_250_C_and_1_bar": -134, "desorption": {"log10_prefactor_per_second_at_250_C": 15.2, "arrhenius_activation_energy_eV_at_250_C": {"r²SCAN+rVV10": 0.31, "rev-vdW-DF2": 0.31, "optB88-vdW": 0.46, "HSE06-D3(BJ)": 0.43, "ωB97M-V": 0.36}, "log10_rate_constant_per_second": {"r²SCAN+rVV10": [11.5, 12.2, 12.7, 13.0], "rev-vdW-DF2": [11.6, 12.3, 12.7, 13.0], "optB88-vdW": [9.7, 10.8, 11.5, 12.0], "HSE06-D3(BJ)": [10.1, 11.1, 11.7, 12.2], "ωB97M-V": [11.0, 11.8, 12.3, 12.7], "spread": [1.9, 1.5, 1.2, 1.0]}}, "log10_share_of_sites_taken_if_it_did_not_react": {"r²SCAN+rVV10": [-7.0, -7.8, -8.3, -8.6], "rev-vdW-DF2": [-7.1, -7.8, -8.3, -8.7], "optB88-vdW": [-5.2, -6.3, -7.1, -7.6], "HSE06-D3(BJ)": [-5.6, -6.6, -7.3, -7.8], "ωB97M-V": [-6.5, -7.3, -7.9, -8.3], "spread": [1.9, 1.5, 1.2, 1.1]}}, "reactions": [{"equation": "O–H* + SiH₃Cl → O–SiH₃* + HCl", "vibrations": "calculated", "over_its_transition_state_from_the_bound_molecule": {"log10_prefactor_per_second_at_250_C": 11.5, "arrhenius_activation_energy_eV_at_250_C": {"r²SCAN+rVV10": 1.0, "rev-vdW-DF2": 1.05, "optB88-vdW": 1.11, "HSE06-D3(BJ)": 1.07, "ωB97M-V": 1.05}, "log10_rate_constant_per_second": {"r²SCAN+rVV10": [-0.4, 1.8, 3.4, 4.5], "rev-vdW-DF2": [-1.1, 1.3, 3.0, 4.1], "optB88-vdW": [-1.8, 0.8, 2.5, 3.7], "HSE06-D3(BJ)": [-1.3, 1.1, 2.8, 4.0], "ωB97M-V": [-1.0, 1.4, 3.0, 4.2], "spread": [1.4, 1.0, 0.9, 0.8]}}, "log10_reverse_rate_constant_per_second": {"r²SCAN+rVV10": [-1.5, 0.9, 2.6, 3.7], "rev-vdW-DF2": [-1.8, 0.7, 2.4, 3.6], "optB88-vdW": [-2.3, 0.3, 2.1, 3.3], "HSE06-D3(BJ)": [-1.5, 1.0, 2.6, 3.8], "ωB97M-V": [-1.9, 0.6, 2.3, 3.5], "spread": [0.8, 0.7, 0.5, 0.5]}, "desorption_of_its_by_product": {"log10_prefactor_per_second_at_250_C": 14.6, "arrhenius_activation_energy_eV_at_250_C": {"r²SCAN+rVV10": 0.17, "optB88-vdW": 0.19, "HSE06-D3(BJ)": 0.17}, "log10_rate_constant_per_second": {"r²SCAN+rVV10": [12.6, 13.0, "at once", "at once"], "rev-vdW-DF2": [12.9, "at once", "at once", "at once"], "optB88-vdW": [12.3, 12.8, 13.1, "at once"], "HSE06-D3(BJ)": [12.6, 13.0, "at once", "at once"], "ωB97M-V": [12.8, "at once", "at once", "at once"], "spread": [0.6, null, null, null]}}, "log10_chance_that_a_colliding_molecule_reacts_before_it_leaves": {"r²SCAN+rVV10": [-11.9, -10.4, -9.3, -8.5], "rev-vdW-DF2": [-12.6, -10.9, -9.8, -8.9], "optB88-vdW": [-11.5, -10.0, -9.0, -8.2], "HSE06-D3(BJ)": [-11.4, -9.9, -8.9, -8.2], "ωB97M-V": [-12.0, -10.4, -9.3, -8.5], "spread": [1.2, 1.0, 0.9, 0.7]}, "log10_rate_per_site_per_second_if_it_were_the_only_reaction": {"r²SCAN+rVV10": [-7.4, -5.9, -4.9, -4.1], "rev-vdW-DF2": [-8.1, -6.5, -5.4, -4.5], "optB88-vdW": [-7.0, -5.6, -4.6, -3.8], "HSE06-D3(BJ)": [-6.9, -5.5, -4.5, -3.8], "ωB97M-V": [-7.5, -5.9, -4.9, -4.1], "spread": [1.2, 1.0, 0.9, 0.7]}}, {"equation": "O–H* + SiH₃Cl → O–SiH₂Cl* + H₂", "vibrations": "calculated and estimated", "over_its_transition_state_from_the_bound_molecule": {"log10_prefactor_per_second_at_250_C": 11.5, "log10_rate_constant_per_second": {"r²SCAN+rVV10": [-4.9, -1.8, 0.3, 1.9], "rev-vdW-DF2": [-5.3, -2.1, 0.1, 1.7], "optB88-vdW": [-6.4, -3.0, -0.6, 1.0], "HSE06-D3(BJ)": [-6.1, -2.7, -0.4, 1.2], "ωB97M-V": [-6.8, -3.3, -0.9, 0.8], "spread": [1.9, 1.5, 1.2, 1.1]}}, "log10_rate_per_site_per_second_if_it_were_the_only_reaction": {"r²SCAN+rVV10": [-11.9, -9.6, -8.0, -6.8], "rev-vdW-DF2": [-12.4, -9.9, -8.2, -7.0], "optB88-vdW": [-11.6, -9.3, -7.7, -6.6], "HSE06-D3(BJ)": [-11.6, -9.3, -7.7, -6.6], "ωB97M-V": [-13.2, -10.6, -8.8, -7.5], "spread": [1.6, 1.3, 1.1, 0.9]}}]}, "run_times": ["placing of the adsorbate's starts, by geometry alone: 2 s on 4 vCPUs (Intel Xeon).", "relaxations with a learned potential, and not DFT, 2 runs (114 atoms): 1 to 23 s each on one shared H100.", "anneals by molecular dynamics, and relaxations with a learned potential, and not DFT, 3 runs (112 to 114 atoms): 19 to 70 s each on one shared H100.", "search for poses with the learned potential PET-MAD-S 1.6.0 and D3 (114 atoms): 1,203 s on 16 vCPUs (Intel Xeon).", "r²SCAN+rVV10 relaxation, with the learned potential PET-MAD choosing the steps, 15 runs (109 to 114 atoms): 37 to 179 s each on 16 vCPUs (AMD EPYC, Intel Xeon).", "r²SCAN+rVV10 single point, with a search for lower electronic states, 15 runs (109 to 114 atoms): 43 to 177 s each on 16 vCPUs (AMD EPYC, Intel Xeon).", "r²SCAN+rVV10 relaxation of a molecule in the DFT code, with the learned potential PET-MAD choosing the steps, 3 runs (2 to 5 atoms): 26 to 52 s each on 8 vCPUs (Intel Xeon).", "r²SCAN+rVV10 single point of a molecule in the DFT code, with a search for lower electronic states, 3 runs (2 to 5 atoms): 17 to 48 s each on 8 vCPUs (Intel Xeon).", "search for the step's paths with the learned potential PET-MAD and D3(BJ), 2 runs (114 atoms): 1,720 to 2,181 s each on 16 vCPUs (Intel Xeon).", "first guesses at the step's saddles with the learned potential PET-MAD and D3(BJ), 2 runs (114 atoms): 248 to 562 s each on 16 vCPUs (AMD EPYC, Intel Xeon).", "searches for saddles and their ends with a learned potential, and not DFT, 6 runs (114 atoms): 29 to 82 s each on one shared H100.", "turning groups about their bonds, with no energies, 2 runs: 2 to 3 s each on 4 vCPUs (AMD EPYC, Intel Xeon).", "checks of the proposed structures with the learned potential PET-MAD and D3(BJ), 2 runs (114 atoms): 126 to 234 s each on 8 vCPUs (Intel Xeon).", "r²SCAN+rVV10 search for saddles and their ends in the DFT code, with the learned potential PET-MAD choosing the steps, 2 runs (114 atoms): 748 to 1,231 s each on 32 vCPUs (AMD EPYC, Intel Xeon).", "rev-vdW-DF2 single point of a molecule in the DFT code, with a search for lower electronic states, 3 runs (2 to 5 atoms): 10 to 38 s each on 8 vCPUs (AMD EPYC, Intel Xeon).", "optB88-vdW single point of a molecule in the DFT code, with a search for lower electronic states, 3 runs (2 to 5 atoms): 10 to 38 s each on 8 vCPUs (AMD EPYC, Intel Xeon).", "HSE06-D3(BJ) single point of a molecule in the DFT code, with a search for lower electronic states, 3 runs (2 to 5 atoms): 9 to 28 s each on 8 vCPUs (AMD EPYC, Intel Xeon).", "ωB97M-V single point of a molecule in the DFT code, with a search for lower electronic states, 3 runs (2 to 5 atoms): 27 to 71 s each on 8 vCPUs (AMD EPYC, Intel Xeon).", "rev-vdW-DF2 single point, with a search for lower electronic states, 2 runs (109 to 114 atoms): 36 to 78 s each on 16 vCPUs (AMD EPYC).", "optB88-vdW single point, with a search for lower electronic states, 2 runs (109 to 114 atoms): 33 to 36 s each on 16 vCPUs (AMD EPYC).", "HSE06-D3(BJ) single point, with a search for lower electronic states (109 atoms): 15 s on one H200.", "ωB97M-V single point, with a search for lower electronic states (109 atoms): 31 s on one H200.", "rev-vdW-DF2 single points on 4 structures in the DFT code, with a search for lower electronic states, 2 runs (114 atoms): 380 to 401 s each on 16 vCPUs (AMD EPYC, Intel Xeon).", "optB88-vdW single points on 4 structures in the DFT code, with a search for lower electronic states, 2 runs (114 atoms): 172 to 559 s each on 16 vCPUs (AMD EPYC, Intel Xeon).", "HSE06-D3(BJ) single points on 4 structures in the DFT code, with a search for lower electronic states, 2 runs (114 atoms): 795 to 2,419 s each on 16 vCPUs (AMD EPYC, Intel Xeon).", "ωB97M-V single points on 4 structures in the DFT code, with a search for lower electronic states, 2 runs (114 atoms): 3,081 to 4,845 s each on 16 vCPUs (Intel Xeon).", "r²SCAN+rVV10 force constants by finite differences in the DFT code, 5 runs (109 to 114 atoms): 136 to 1,091 s each on 16 vCPUs (AMD EPYC, Intel Xeon).", "r²SCAN+rVV10 force constants by finite differences in the DFT code, 2 runs (2 to 5 atoms): 34 to 80 s each on 8 vCPUs (AMD EPYC).", "HSE06-D3(BJ) single point, with a search for lower electronic states (114 atoms): 527 s on 16 vCPUs (Intel Xeon).", "ωB97M-V single point, with a search for lower electronic states (114 atoms): 1,436 s on 16 vCPUs (Intel Xeon)."]}